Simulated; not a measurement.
{"formula": "LiTaSiO5", "space_group": "P2_1/c", "property": "elastic stiffness", "method": {"name": "r²SCAN, from the stresses under strains of about 1% with the atoms relaxed, at 0 K", "program": "dft", "known_error": "In our tests of r²SCAN on semiconductors and insulators without moments, the bulk modulus was typically 6% from the measured one (167 crystals), and the shear modulus 4%, mostly too high (57)."}, "notes": ["The constants are the independent ones, in Voigt's notation, with x along a and y in the plane of a and b.", "The first three moduli are a polycrystal's, as Hill's means of Reuss's and Voigt's bounds, and they give the sound speeds and the Debye temperature. The hydrostatic bulk modulus is a single crystal's, in the limit of zero pressure. The minimum conductivity is Cahill's estimate of what vibrations alone would carry in the same solid fully disordered, at high temperature, and isn't the crystal's.", "An elastically stable crystal can still have unstable vibrations.", "The values leave out spin–orbit coupling.", "The remaining notes are on the crystal's structure and ground state.", "In a wide-gap oxide of Ti, V, Nb, Ta, Mo or W, the gap in r²SCAN is typically 0 to 15% below the measured edge of absorption, by our tests."], "values": {"bulk_modulus_GPa": 135, "shear_modulus_GPa": 66.5, "young_modulus_GPa": 171, "poisson_ratio": 0.29, "elastically_stable": true, "elastic_constants_GPa": {"C11": 278, "C12": 85.6, "C13": 123, "C22": 196, "C23": 71.4, "C33": 215, "C44": 50.3, "C55": 111, "C66": 69.6, "C15": 69.1, "C25": -14.6, "C35": -13.4, "C46": 1.2}, "density_g_per_cm3": 5.15, "hydrostatic_bulk_modulus_GPa": 132, "bulk_modulus_bounds_GPa": [132, 139], "shear_modulus_bounds_GPa": [59.5, 73.5], "universal_anisotropy_index": 1.2, "bulk_over_shear_modulus": 2.04, "young_moduli_along_x_y_z_GPa": [138, 154, 138], "linear_compressibilities_along_x_y_z_per_TPa": [1.3, 3.55, 2.72], "longitudinal_sound_speed_km_per_s": 6.6, "transverse_sound_speed_km_per_s": 3.59, "mean_sound_speed_km_per_s": 4.01, "debye_temperature_K": 522, "minimum_lattice_thermal_conductivity_W_per_m_K": 1.5}, "structure": {"cell": {"a": 7.445, "b": 7.885, "c": 7.471, "beta": 119.45}, "sites": [["Li", "4e", 0.2509, 0.0672, 0.3081], ["Ta", "4e", 0.2484, 0.7395, 0.5083], ["Si", "4e", 0.2495, 0.11, 0.741], ["O", "4e", 0.0573, 0.2425, 0.6466], ["O", "4e", 0.2357, 0.5119, 0.4092], ["O", "4e", 0.2512, 0.6719, 0.7526], ["O", "4e", 0.258, 0.5079, 0.0671], ["O", "4e", 0.4446, 0.2386, 0.8525]], "relaxed_in": "r²SCAN", "starting_structure": "a measured one from the Crystallography Open Database"}, "ground_state": {"method": "r²SCAN", "program": "dft", "energy_above_hull_meV_per_atom": 0, "magnetic_order": "none"}, "run_times": {"this_property": ["r²SCAN relaxation in a fixed cell for the elastic constants, 9 runs (32 atoms, 48 k-points): from 14 s (1 step) to 41 s (8 steps) on 16 vCPUs, summing to 4.0 min."]}}